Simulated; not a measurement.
{"formula": "TaCoRuIr", "space_group": "Pmmm", "property": "altermagnetism and spin splitting", "method": {"name": "r²SCAN", "program": "dft", "known_error": "Its classing of a given order agreed with a second analysis for all 137 antiferromagnets in our tests, so it is as sure as the calculated order and structure."}, "notes": ["The values leave out spin–orbit coupling.", "The remaining notes are on the crystal's structure and ground state.", "r²SCAN puts the magnetic metals Cr, Fe and Co too low in energy beside many of their compounds, so one that has been made can seem unstable, most of all where that element is among its competing phases.", "r²SCAN can give a metal moments that are too large, or that the real one lacks, and can choose the wrong order."], "structure": {"cell": {"a": 3.727, "b": 3.863, "c": 3.869}, "sites": [["Ta", "1a", 0, 0, 0], ["Co", "1g", 0, 0.5, 0.5], ["Ru", "1f", 0.5, 0.5, 0], ["Ir", "1d", 0.5, 0, 0.5]], "relaxed_in": "r²SCAN", "starting_structure": "a calculated one from the Alexandria database"}, "values": {"is_altermagnet": false, "largest_spin_moment_within_a_sphere_μB": 1.34}, "ground_state": {"method": "r²SCAN", "program": "dft", "energy_above_hull_meV_per_atom": 58, "magnetic_order": "antiferromagnetic"}, "notes_on_the_results": {"notes": ["In the calculated order, spins are parallel out to 3.73 Å, and opposed in half of the Co–Co pairs at 3.87 Å and in half at 5.37 Å. The real crystal's pattern can be another.", "It isn't an altermagnet, since a translation takes one spin's atoms to the other's, which makes the two spins' bands the same at every k-point. None of the orders that were searched is one."]}}